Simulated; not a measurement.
{"formula": "Mg3PdGa3", "space_group": "C2/m", "property": "relaxed structure and formation energy", "method": {"name": "r²SCAN", "program": "dft", "known_error": "On alloys and other crystals with few anions or none in our tests, it missed measured formation enthalpies by 0.05 eV per atom and volumes by 1.5% on average. Its competing phases and elements may have used any of our builds. Put on one zero, their energies agreed within 0.13 meV per atom in nine of ten, but about one magnetic run in fifty ended in another state."}, "notes": ["A learned potential took the relaxation's first steps, and DFT finished it. No distortion of lower symmetry was looked for, except any that an order of spins or orbitals brings, so the crystal may be unstable against one.", "The hull is built from a list of measured and predicted phases of these elements, in the same method. Most of those were relaxed by a learned potential and then loosely by DFT, which in a few left the potential's cell as it was.", "In our tests the cohesive energies of 22 transition metals missed by 0.4 eV per atom on average, and a compound carries its elements' errors in proportion.", "The states at the Fermi level are averaged over about 0.1 eV.", "A label such as Mg1 counts that element's sites, in the structure's order.", "The formation energy is relative to hcp Mg, fcc Pd (ferromagnetic in r²SCAN, unlike the real metal; the moments lower that metal by about 10 meV per Pd atom) and α-Ga.", "Our list of phases has no other structure of this formula, so none was compared."], "values": {"formation_energy_eV_per_atom": -0.348, "energy_above_hull_meV_per_atom": 11, "cohesive_energy_eV_per_atom": 2.88, "band_gap_eV": 0.0, "states_at_fermi_level_per_eV_per_atom": 0.25, "unenhanced_sommerfeld_coefficient_mJ_per_K2_per_mol_of_atoms": 0.58, "density_g_per_cm3": 5.14, "volume_Å3_per_atom": 17.94, "magnetic_order": "none", "dimensions_of_bonding": 3, "is_polar": false, "nearest_neighbours_Å": {"Pd–Ga": 2.56, "Ga–Ga": 2.6, "Mg–Ga": 2.71, "Mg–Pd": 2.76}, "neighbours": {"Mg1": "3 Pd (2 at 2.79 and 1 at 2.83 Å), 6 Ga (2 at 2.87, 2 at 2.97 and 2 at 2.98 Å) and 4 Mg (2 at 3.29 and 2 at 3.37 Å)", "Mg2": "7 Ga (1 at 2.71, 2 at 2.86 and 4 at 2.89 Å) and 6 Mg (2 at 3.36, 2 at 3.37 and 2 at 3.39 Å)", "Mg3": "5 Ga (1 at 2.75, 2 at 2.86 and 2 at 2.98 Å), 2 Pd at 2.76 Å and 6 Mg (2 at 3.29, 2 at 3.37 and 2 at 3.39 Å)", "Pd": "4 Ga (2 at 2.56, 1 at 2.59 and 1 at 2.65 Å) and 5 Mg (2 at 2.76, 2 at 2.79 and 1 at 2.83 Å)", "Ga1": "3 Pd (2 at 2.56 and 1 at 2.65 Å), 3 Ga (1 at 2.84 and 2 at 2.92 Å) and 4 Mg (2 at 2.97 and 2 at 2.98 Å)", "Ga2": "2 Ga at 2.60 and 2.64 Å and 7 Mg (1 at 2.71, 4 at 2.89 and 2 at 2.98 Å)", "Ga3": "1 Pd at 2.59 Å, 1 Ga at 2.60 Å and 7 Mg (1 at 2.75, 4 at 2.86 and 2 at 2.87 Å)"}, "shortest_distances_of_other_pairs_Å": {"Pd–Pd": 3.37}, "lowest_mixture_of_other_formulas": [{"formula": "Mg2PdGa3", "space_group": "P6_3/mmc", "share_of_atoms": 0.429, "formation_energy_eV_per_atom": -0.386, "structure_is_from": "Alexandria"}, {"formula": "MgGa", "space_group": "Cmcm", "share_of_atoms": 0.286, "formation_energy_eV_per_atom": -0.173, "structure_is_by_analogy": true}, {"formula": "Mg2PdGa", "space_group": "P6_3/mmc", "share_of_atoms": 0.286, "formation_energy_eV_per_atom": -0.504, "structure_is_from": "OQMD"}], "energy_above_that_mixture_meV_per_atom": 11}, "structure": {"cell": {"a": 10.101, "b": 3.373, "c": 15.252, "beta": 104.79}, "sites": [["Mg", "4i", 0.0055, 0, 0.132], ["Mg", "4i", 0.1285, 0, 0.4247], ["Mg", "4i", 0.2472, 0, 0.7297], ["Pd", "4i", 0.2865, 0, 0.1342], ["Ga", "4i", 0.3548, 0, 0.9776], ["Ga", "4i", 0.3973, 0, 0.4263], ["Ga", "4i", 0.485, 0, 0.2803]], "relaxed_in": "r²SCAN", "before_relaxation": {"source": "a calculated one from the Alexandria database", "space_group": "C2/m", "cell": {"a": 10.255, "b": 3.368, "c": 15.439, "beta": 105}, "sites": [["Mg", "4i", 0.0058, 0, 0.1305], ["Mg", "4i", 0.1297, 0, 0.4241], ["Mg", "4i", 0.2481, 0, 0.7301], ["Pd", "4i", 0.2876, 0, 0.1353], ["Ga", "4i", 0.3553, 0, 0.9788], ["Ga", "4i", 0.3968, 0, 0.4263], ["Ga", "4i", 0.487, 0, 0.2805]]}}, "notes_on_the_results": {"notes": ["The relaxed crystal is itself among the listed phases, one from Alexandria.", "No moments survive from a start with parallel spins."]}, "run_times": {"relaxation_and_ground_state": ["The learned potential PET-MAD, first guess at the structure, which DFT may not use (14 atoms): 12 s on 4 vCPUs (AMD EPYC).", "r²SCAN single point, 2 runs (14 atoms): 19 s (144 k-points, light settings) and 42 s (54 k-points, spin-polarised) on 4 vCPUs.", "r²SCAN single point, 2 runs (14 atoms): 11 s (144 k-points, spin-polarised, light settings) and 12 s (375 k-points) on 16 vCPUs (AMD EPYC).", "r²SCAN relaxation, 2 runs (14 atoms): 15 s (144 k-points, 6 steps) and 37 s (375 k-points, 7 steps) on 16 vCPUs (AMD EPYC).", "r²SCAN single point with band energies (14 atoms, 216 k-points, bands at 264 k-points): 26 s on 16 vCPUs (AMD EPYC).", "Together these used 32 vCPU-minutes."]}}